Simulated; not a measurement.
{"material": "A free film of polar orthorhombic (Pca2₁) Hf0.5Zr0.5O2 with (100) faces, 6 layers of cations thick, in a 1×2 cell, at its crystal's own lattice, bare", "series": ["A free film of polar orthorhombic (Pca2₁) Hf0.5Zr0.5O2 with (100) faces, 6 layers of cations thick, at its crystal's own lattice, bare. What changes is the cell, in which a larger one allows more reconstructions.", "A free film of a compound in the phase polar orthorhombic (Pca2₁) with (100) faces, 6 layers of cations thick, in a 1×2 cell, at its crystal's own lattice, bare. What changes is the compound."], "method": "Plane-wave PAW DFT in VASP 6.6.1, with static nuclei and a 600 eV cutoff, on a neutral periodic film of Zr12Hf12O48 with 14 Å of vacuum and a dipole correction. It was cut from the crystal's r²SCAN+rVV10 structure (indexed on a cell of 5.248, 5.039 and 5.061 Å at 90.0°, 90.2° and 90.0°), with a face of 5.039 × 10.123 Å at 90.0°. Hf and Zr fill alternate planes, which cross the film. Energies are on a 2×1 k-mesh that is shifted off Γ. Levels are on a 2×1 one with Γ, which can miss a band's edge, and so are HSE06's energies, as differences from r²SCAN+rVV10's. One-shot HSE06 is HSE06's energy and levels on r²SCAN+rVV10's orbitals, without self-consistency. There is no vibrational energy, substrate or electrode. The learned potential PET-MAD, with an electrostatic term of ours, relaxed 1392 arrangements of a face on 3 cuts of the crystal, with the inside held, and then 61 whole films. With its steps, r²SCAN+rVV10 relaxed 3 structures, and this is the lowest that keeps the phase. The others ended +0.05 and +0.20 eV from it. No larger cell was searched, and no other phase unless the film fell into it. Every atom was free, with no symmetry. The other functionals' values are single points on that structure and on its crystal's. By our own marks, a film keeps its phase if at most a twentieth of its middle layers' bonds break, as few are new, and as vectors they lie within 0.35 Å of the crystal's on average. A bond that moves by over 1.2 Å counts as broken.", "known_errors": ["r²SCAN+rVV10's bare surface energies, as means over Wulff shapes, against 17 measured on oxides, nearly all by calorimetry on powders: 28% off on average (our mark is 25%), and 7 are too large in size; the changes between them are 79% off (mark 50%), and 37 of 49 go the right way. This missed our marks. The measurements disagree too: monoclinic ZrO2 has 3.45 J/m² by its heat of solution (Radha et al., 2009), and 1.93 by that of adsorbing water (Drazin and Castro, 2015).", "r²SCAN+rVV10's shifts of the outer atoms, against 18 from diffraction on TiO2, Al2O3, MgO and ZnO: 64% off on average (our mark is 40%), and 12 are too large in size; 16 of 18 have the right sign. This missed our marks.", "The crystals' ionisation energies in HSE06, one-shot or self-consistent, against 9 from photoemission on oxides and GaN: 7% off on average (our mark is 10%), and 3 are too large in size; the changes between them are 71% off (mark 50%), and 24 of 27 go the right way. This missed our marks.", "A search with twice the effort, from another seed, found a lower form, by over 0.02 J/m², in 0 of 40 bare films that keep their phase. The largest gain was 0.00 J/m², or 0% of their mean surface energy.", "The records give the forms so found, but a film with no such start may have missed as much.", "In PBEsol, Quantum ESPRESSO's energies for each area differ from VASP's by 1.1% on average, in 82 of our bare films.", "On average over the 306 of our bare Hf0.5Zr0.5O2 films that had both, one-shot HSE06 differs from self-consistent HSE06 by 0.2% in the energy for each area, +0.05 eV (+0.6%) in the ionisation energy and +0.13 eV (+2.4%) in the gap."], "doubts": ["Some of these results are doubtful; see the notes after them."], "thickness_at_the_crystal's_density_nm": 1.57, "r²SCAN+rVV10_phase": "Of the 84 bonds that its middle has as cut, it has broken 0, and it has made 0 new. As vectors they lie 0.11 Å from the crystal's. The coordination there is 6.5. So it keeps its phase.", "energies": {"about": "The film's energy over that of its crystal, for the area of its two faces, so it's their mean.", "surface_energy_J_per_m2": {"r²SCAN+rVV10": 1.874, "r²SCAN": 1.602, "PBEsol": 1.544, "LDA": 1.822, "one-shot HSE06": 1.452, "HSE06": 1.448, "spread_as_percent_of_the_main_value": 23}, "the_compound's_usual_phase": "monoclinic (P2₁/c)", "the_film's_energy_over_that_phase's_crystal_meV_per_cation": {"r²SCAN+rVV10": 535.8, "r²SCAN": 479.6, "PBEsol": 464.8, "LDA": 526.6, "one-shot HSE06": 451.2, "HSE06": 450.7}, "its_own_crystal's_part_of_that_meV_per_cation": {"r²SCAN+rVV10": 38.7, "r²SCAN": 54.6, "PBEsol": 55.2, "LDA": 43.3, "one-shot HSE06": 66.1, "HSE06": 66.5}}, "r²SCAN+rVV10_stress": {"about": "The film's stress beyond its crystal's, as the mean of its two faces. It's positive where a face would shrink, and x is along the cell's first axis.", "surface_stress_N_per_m": {"xx": 1.04, "yy": 0.92, "xy": -5.66}}, "r²SCAN+rVV10_polarisation": {"the_crystal's_bound_charge_by_formal_charges": "0.09 e on each face of the cell (3 μC/cm²), positive on the top", "cations'_mean_shift_against_the_anions_along_x_y_and_the_normal_A": {"in_the_crystal": [0.0, -0.288, 0.015], "in_the_film's_middle": [0.007, -0.243, 0.006]}, "about_that_shift": "The film's is the crystal's, plus the mean change in each middle cation's offset from the centre of the 8 anions that are its nearest in the unstrained crystal.", "that_shift_in_the_middle_along_the_crystal's_as_percent_of_it": 84}, "levels_eV": {"the_top's_vacuum_over_the_bottom's": {"r²SCAN+rVV10": -0.19, "r²SCAN": -0.19, "PBEsol": -0.18, "LDA": -0.17, "HSE06": -0.19}, "about_the_edges": "Against the vacuum beside each face. The film's own edges are its last filled and first empty levels, wherever in the film they lie. The crystal's edges are those of the bulk, placed by the mean potential at the middle layers' cations, so they leave out surface states and confinement.", "the_film's_own_edges": {"r²SCAN+rVV10": {"top": {"ionisation_energy": 7.39, "electron_affinity": 3.5}, "bottom": {"ionisation_energy": 7.58, "electron_affinity": 3.7}, "gap": 3.89}, "one-shot HSE06": {"top": {"ionisation_energy": 8.16, "electron_affinity": 3.04}, "bottom": {"ionisation_energy": 8.35, "electron_affinity": 3.23}, "gap": 5.12}, "HSE06": {"top": {"ionisation_energy": 8.12, "electron_affinity": 3.11}, "bottom": {"ionisation_energy": 8.31, "electron_affinity": 3.3}, "gap": 5.01}}, "the_crystal's_edges": {"r²SCAN+rVV10": {"top": {"ionisation_energy": 7.79, "electron_affinity": 3.3}, "bottom": {"ionisation_energy": 7.98, "electron_affinity": 3.5}, "gap": 4.49}, "one-shot HSE06": {"top": {"ionisation_energy": 8.54, "electron_affinity": 2.83}, "bottom": {"ionisation_energy": 8.73, "electron_affinity": 3.03}, "gap": 5.71}, "HSE06": {"top": {"ionisation_energy": 8.53, "electron_affinity": 2.91}, "bottom": {"ionisation_energy": 8.72, "electron_affinity": 3.1}, "gap": 5.62}}}, "r²SCAN+rVV10_structure": {"about": "Coordinations are Hoppe's effective ones, with their weighted bond lengths. An anion's charge is Bader's, with its hydrogens'. A face's anions are those down to 1.2 Å under its outer layer of cations.", "space_group_within_0.05_A": "P1", "its_cut_leaves_two_like_faces": true, "the_crystal": {"coordination": 6.8, "bond_A": 2.139, "bader_charge_e": 2.67, "anions": ["8 O on 3 cations at 2.11 Å, -1.33 e", "8 O on 4 cations at 2.18 Å, -1.34 e"]}, "layers_of_cations_from_the_top": {"coordination": [4.8, 6.1, 6.5, 6.5, 6.1, 4.8], "bond_A": [2.052, 2.113, 2.127, 2.128, 2.115, 2.05], "bader_charge_e": [2.59, 2.66, 2.67, 2.67, 2.66, 2.59]}, "spacings_between_them_A": [2.652, 2.645, 2.638, 2.646, 2.664], "their_changes_from_the_crystal's_percent": [1.1, 0.8, 0.5, 0.8, 1.5], "each_face's_anions_and_any_foreign_ones_inside": {"top": ["4 O on 2 cations at 2.02 Å, -1.27 e", "2 O on 3 cations at 2.08 Å, -1.31 e", "2 O on 4 cations at 2.23 Å, -1.34 e"], "bottom": ["4 O on 2 cations at 2.02 Å, -1.27 e", "2 O on 3 cations at 2.08 Å, -1.31 e", "2 O on 4 cations at 2.23 Å, -1.35 e"]}, "cell_A": [[5.039, 0.0, 0.0], [0.0, 10.123, 0.0], [0.0, 0.0, 29.3]], "fractional_positions": {"O": "0.4977 0.4874 0.7606; 0.4977 0.9874 0.7606; 0.0132 0.2504 0.7542; 0.0132 0.7504 0.7542; 0.9628 0.0204 0.6980; 0.9628 0.5204 0.6980; 0.4861 0.2383 0.6913; 0.4861 0.7383 0.6913; 0.4790 0.4916 0.6722; 0.4790 0.9916 0.6722; 0.9566 0.2768 0.6614; 0.9566 0.7768 0.6614; 0.0587 0.5369 0.6083; 0.0587 0.0369 0.6083; 0.5328 0.7408 0.5972; 0.5328 0.2408 0.5972; 0.5359 0.4934 0.5842; 0.5359 0.9934 0.5842; 0.0650 0.2888 0.5697; 0.0650 0.7888 0.5697; 0.9441 0.5425 0.5188; 0.9441 0.0425 0.5188; 0.4703 0.2432 0.5058; 0.4703 0.7432 0.5058; 0.4697 0.4951 0.4947; 0.4697 0.9951 0.4947; 0.9386 0.2920 0.4795; 0.9386 0.7920 0.4795; 0.0601 0.0433 0.4287; 0.0601 0.5433 0.4287; 0.5341 0.7448 0.4163; 0.5341 0.2448 0.4163; 0.5328 0.4962 0.4035; 0.5328 0.9962 0.4035; 0.0639 0.7906 0.3899; 0.0639 0.2906 0.3899; 0.9547 0.5372 0.3377; 0.9547 0.0372 0.3377; 0.4829 0.7450 0.3281; 0.4829 0.2450 0.3281; 0.4793 0.9959 0.3089; 0.4793 0.4959 0.3089; 0.9605 0.7790 0.3001; 0.9605 0.2790 0.3001; 0.9989 0.0103 0.2448; 0.9989 0.5103 0.2448; 0.4943 0.2421 0.2394; 0.4943 0.7421 0.2394", "Hf": "0.2630 0.1115 0.7276; 0.2630 0.6115 0.7276; 0.7399 0.1150 0.6399; 0.7399 0.6150 0.6399; 0.2698 0.1168 0.5501; 0.2698 0.6168 0.5501; 0.7364 0.1192 0.4601; 0.7364 0.6192 0.4601; 0.2664 0.1217 0.3695; 0.2664 0.6217 0.3695; 0.7412 0.1267 0.2774; 0.7412 0.6267 0.2774", "Zr": "0.7479 0.3684 0.7238; 0.7479 0.8684 0.7238; 0.2624 0.3676 0.6304; 0.2624 0.8676 0.6304; 0.7407 0.3685 0.5397; 0.7407 0.8685 0.5397; 0.2657 0.3696 0.4497; 0.2657 0.8696 0.4497; 0.7431 0.8714 0.3597; 0.7431 0.3714 0.3596; 0.2563 0.3715 0.2699; 0.2563 0.8715 0.2699"}}, "notes_on_the_results": {"doubts": ["It isn't the lowest form, as in the face's smallest cell a film that we count as having left this phase lies 0.04 J/m² lower in r²SCAN+rVV10."]}, "run_times": ["a crystal's r²SCAN+rVV10 relaxation in VASP, with steps from PET-MAD, 2 runs (12 atoms): 255 to 281 s each on 16 vCPUs (AMD EPYC, Intel Xeon).", "a search of the faces with the learned potential PET-MAD, 6 runs (36 to 72 atoms): 195 to 496 s each on 16 vCPUs (AMD EPYC, Intel Xeon).", "a film's r²SCAN+rVV10 relaxation in VASP, with steps from PET-MAD, 5 runs (36 to 72 atoms): 528 to 902 s each on 16 vCPUs (AMD EPYC).", "relaxations with the learned potential PET-MAD, 3 runs (36 to 72 atoms): 28 to 48 s each on 8 vCPUs (AMD EPYC, Intel Xeon).", "a film's single points in VASP, in r²SCAN+rVV10, r²SCAN, PBEsol and the LDA, with Bader's charges by critic2 (72 atoms): 1,608 s on 16 vCPUs (AMD EPYC).", "a film's one-shot HSE06 single point in VASP, after one in r²SCAN+rVV10 (72 atoms): 907 s on 16 vCPUs (AMD EPYC).", "a film's HSE06 single point in VASP, after one in r²SCAN+rVV10 (72 atoms): 4,143 s on 32 vCPUs (Intel Xeon).", "a crystal's single points in VASP, in r²SCAN+rVV10, r²SCAN, PBEsol and the LDA, with Bader's charges by critic2 (24 atoms): 302 s on 8 vCPUs (AMD EPYC).", "a crystal's one-shot HSE06 single point in VASP, after one in r²SCAN+rVV10 (24 atoms): 170 s on 16 vCPUs (AMD EPYC).", "a crystal's HSE06 single point in VASP, after one in r²SCAN+rVV10, 3 runs (12 to 24 atoms): 900 to 1,161 s each on 32 vCPUs (AMD EPYC).", "a crystal's single points in VASP, in r²SCAN+rVV10, r²SCAN, PBEsol and the LDA, with Bader's charges by critic2, 2 runs (12 atoms): 169 to 322 s each on 16 vCPUs (AMD EPYC).", "a crystal's one-shot HSE06 single point in VASP, after one in r²SCAN+rVV10, 2 runs (12 atoms): 174 to 210 s each on 8 vCPUs (AMD EPYC)."]}